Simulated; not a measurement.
{"formula": "ZrVO4", "space_group": "P2_1/c", "property": "a calculation that gave no result", "of": {"calculation": "magnetocrystalline anisotropy", "settings": {"functional": "r2SCAN", "self-consistent": false}}, "method": {"name": "magnetocrystalline anisotropy, for the crystal as relaxed in r²SCAN+U (U = 1 eV on V)", "program": "dft"}, "notes": ["The remaining notes are on the crystal's structure and ground state.", "r²SCAN+U can choose the wrong magnetic order, or give one to a crystal that really has none.", "A U can give moments to a compound with one d electron that really has none, as it does the metal SrVO₃, and VO₂, whose ions really pair."], "structure": {"cell": {"a": 5.568, "b": 4.684, "c": 5.591, "beta": 111.69}, "sites": [["Zr", "2a", 0, 0, 0], ["V", "2d", 0.5, 0, 0.5], ["O", "4e", 0.1617, 0.1743, 0.3641], ["O", "4e", 0.3677, 0.7141, 0.66]], "relaxed_in": "r²SCAN+U (U = 1 eV on V)", "starting_structure": "a calculated one from the Alexandria database"}, "ground_state": {"method": "r²SCAN+U", "program": "dft", "energy_above_hull_meV_per_atom": 92, "magnetic_order": "antiferromagnetic"}, "notes_on_the_results": {"notes": ["The anisotropy is not settled, since second variation couldn't be solved, and self-consistent runs alone aren't made for an order of so low a symmetry. The finest k-mesh has 64 points, with a smearing of 0.05 eV.", "The remaining notes are on the crystal's structure and ground state.", "Another structure of this formula, one from Alexandria in space group P2/c, lies 86 meV per atom below the crystal."]}, "run_times": {"this_calculation": ["r²SCAN single point with force-theorem magnetic anisotropy, stopped by an error (24 atoms, 64 k-points, spin-polarised): 64 s on 16 vCPUs (AMD EPYC).", "r²SCAN single point (24 atoms, 64 k-points, spin-polarised): 33 s on 16 vCPUs (AMD EPYC).", "pymatgen, Ewald sums of magnetic dipoles: 1 s on 4 vCPUs (AMD EPYC).", "Together these used 26 vCPU-minutes."]}}